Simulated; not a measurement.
{"formula": "La5Pt2Sb", "space_group": "I4/mcm", "property": "plasma frequency and Fermi velocity", "method": {"name": "r²SCAN", "program": "The DFT code and BoltzTraP2 26.3.1", "known_error": "In our tests on 28 metals, its plasma frequencies missed the measured ones by 13% in the median and were mostly too high, most of all in the magnets Fe and FeSn, at 1.7 and 2.6 times the measured."}, "notes": ["BoltzTraP2 interpolated the bands from 834 irreducible k-points. The sums over the Fermi surface are at 300 K, without spin–orbit coupling. The plasma frequency is Drude's, unscreened. All electrons are taken to have one mean free path λ, which isn't calculated. Correlations that make electrons heavier are left out.", "These are the figures of the magnetic order that is given, and can change much with that order."], "caution": "The crystal's structure or ground state is in some doubt; see the notes after the results.", "structure": {"cell": {"a": 8.287, "c": 13.927}, "sites": [["La", "4c", 0, 0, 0], ["La", "16l", 0.1564, 0.6564, 0.1372], ["Pt", "8h", 0.3581, 0.8581, 0], ["Sb", "4a", 0, 0, 0.25]], "relaxed_in": "r²SCAN", "starting_structure": "a calculated one from the Alexandria database"}, "values": {"plasma_frequency_eV": 2.17, "rms_fermi_velocity_1e5_m_per_s": 2.59, "resistivity_times_mean_free_path_1e-16_ohm_m2": 29.9, "lowest_plasma_frequency_eV": 1.65, "highest_plasma_frequency_eV": 2.39, "resistivity_times_mean_free_path_along_best_axis_1e-16_ohm_m2": 25.7, "resistivity_times_mean_free_path_along_worst_axis_1e-16_ohm_m2": 44.6, "spin_polarisation_of_current_percent": 9}, "ground_state": {"method": "r²SCAN", "program": "dft", "energy_above_hull_meV_per_atom": 27, "magnetic_order": "ferromagnetic", "kind_of_order_is_decided_in_this_method": false}, "notes_on_the_results": {"notes": ["The plasma frequency is 2.39 eV in the ab plane and 1.65 along c, with a root mean square of 2.17.", "The resistivity times λ is 25.7 × 10⁻¹⁶ Ω m² in the ab plane and 44.6 along c, with a harmonic mean of 29.9.", "The mean plasma frequency is 1.60 eV for the majority spin and 1.46 eV for the minority spin, which add in squares. In these sums the two spins have 0.42 and 0.38 states per eV and atom, with root-mean-square velocities of 2.65 and 2.53 × 10⁵ m/s. With one relaxation time, the current's spin polarisation is 9%, in favour of the majority spin.", "The remaining notes are on the crystal's structure and ground state.", "The magnetic order is undecided, since the lowest states are too close to rank with confidence. DFT often gives a metal weak moments that the real one lacks, so this one's may not be real."]}, "run_times": {"this_property": ["r²SCAN single point with band energies, 10 runs (16 atoms, 200 k-points, spin-polarised): from 41 s (bands at 27 k-points) to 3.4 min (bands at 320 k-points) on 16 vCPUs (AMD EPYC), summing to 21 min.", "BoltzTraP2, band interpolation and Boltzmann transport, 5 runs (16 atoms): from 4 s (23 bands, 27 irreducible k-points) to 13 s (24 bands, 834 irreducible k-points) on 4 vCPUs (Intel Xeon), summing to 30 s.", "Together these used 5.6 vCPU-hours."]}}